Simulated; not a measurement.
{"formula": "Ni7AlSb2As2", "space_group": "I4/mmm", "property": "Mössbauer parameters", "of": {"nucleus": "121Sb"}, "method": {"name": "r²SCAN", "program": "dft", "known_error": "In our tests its isomer shifts missed 16 measured ones by 0.5 mm/s on average, and its quadrupole couplings missed 83 measured ones of various elements, three of them Sb's, by 10% in the median."}, "notes": ["The parameters are for atoms at rest. Velocities are for the γ ray of 37.13 keV. The coupling is eQVzz, for the ground level's tabulated quadrupole moment Q of −543 mb (Stone, IAEA, INDC(NDS)-0833, 2021).", "The isomer shift is against InSb, from the density at the nucleus by a straight line that is fitted to the measured shifts of 16 sites. In our tests that line put InSb itself at +0.47 mm/s, and not at zero. How well it ranks similar crystals hasn't been tested.", "Spin–orbit coupling is left out, which can move the gradients at and beside Sb. In our tests it moved some heavy elements' by next to nothing, and Bi's in Bi₂Se₃ by over half."], "values": {"sites": {"Sb": {"isomer_shift_mm_per_s": -0.57, "quadrupole_coupling_mm_per_s": -1.82, "Vzz_1e21_V_per_m2": 4.14, "asymmetry": 0, "Vzz_axis": "along c (towards a neighbouring Ni)"}}}, "structure": {"cell": {"a": 3.588, "c": 28.146}, "sites": [["Ni", "2a", 0, 0, 0], ["Ni", "4e", 0, 0, 0.1955], ["Ni", "8g", 0, 0.5, 0.062], ["Al", "2b", 0, 0, 0.5], ["Sb", "4e", 0, 0, 0.288], ["As", "4e", 0, 0, 0.113]], "relaxed_in": "r²SCAN", "starting_structure": "a calculated one from the Alexandria database"}, "ground_state": {"method": "r²SCAN", "program": "dft", "energy_above_hull_meV_per_atom": 55, "magnetic_order": "none"}, "notes_on_the_results": {"notes": ["By Löwdin's projections, Sb's valence shell holds 1.76 s and 3.35 p electrons, of which the p orbital along the axis of Vzz holds 1.09 electrons, and the two across it 1.13 each on average. These counts move charge from anions to cations, so they compare only between sites with like neighbours, and to about 0.03 electron. In our tests an imbalance of under 0.2 electron followed the gradient poorly. In a few test crystals an s electron was worth about −19 mm/s of shift, and a p electron +1."]}, "run_times": {"this_property": ["r²SCAN single point with electric field gradients (12 atoms, 1,323 k-points): 19 s on 16 vCPUs (Intel Xeon).", "r²SCAN single point with electric field gradients (12 atoms, 484 k-points): 32 s on 4 vCPUs (Intel Xeon).", "r²SCAN single point (12 atoms, 484 k-points): 78 s on 4 vCPUs (Intel Xeon).", "Together these used 12 vCPU-minutes."]}}